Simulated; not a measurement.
{"formula": "Sr6TiRu2O12", "space_group": "C2/m", "property": "Mössbauer parameters", "of": {"nucleus": "99Ru"}, "method": {"name": "r²SCAN", "program": "dft", "known_error": "In our tests its isomer shifts missed 11 measured ones by 0.06 mm/s on average, of a range of 1.9."}, "notes": ["The parameters are for atoms at rest. Velocities are for the γ ray of 89.4 keV. The coupling is eQVzz, for the excited level's tabulated quadrupole moment Q of +231 mb (Stone, IAEA, INDC(NDS)-0833, 2021).", "The hyperfine field rests on the calculated magnetic order, leaves out its orbital and dipolar parts, which can be as large, and isn't given as a value. In our tests on two oxides, with parallel spins, it was 0.9 and 2.9 times the measured one.", "The isomer shift is against Ru metal, from the density at the nucleus by a straight line that is fitted to the measured shifts of 11 sites. Four of those are complex ions, which we calculated in salts of our own choice. We haven't compared this nucleus's calculated couplings with measured ones.", "The gradients are those of the magnetic state, whose order, uneven filling of the orbitals or slight distortion can give a site a gradient or an asymmetry that the structure's symmetry forbids.", "The gradient at Ru depends on how its open d shell is filled, which spin–orbit coupling, left out here, can change. In our tests on four salts of Fe with nearly degenerate d orbitals, the splittings were mostly 1.6 to 3 times too large.", "Where the asymmetry is near 1, the signs and Vzz's axis say little.", "A range runs over a site's atoms, which the magnetic state makes differ.", "The remaining notes are on the crystal's structure and ground state.", "r²SCAN can choose the wrong magnetic order, or give one to a crystal that really has none."], "caution": "The crystal's structure or ground state is in some doubt; see the notes after the results.", "structure": {"cell": {"a": 16.484, "b": 5.491, "c": 6.904, "beta": 113.44}, "sites": [["Sr", "4i", 0.1177, 0, 0.707], ["Sr", "4i", 0.2154, 0, 0.2919], ["Sr", "4i", 0.4517, 0, 0.7088], ["Ti", "2a", 0, 0, 0], ["Ru", "4i", 0.333, 0, 0.9999], ["O", "4e", 0.25, 0.25, 0], ["O", "4i", 0.0525, 0, 0.3161], ["O", "4i", 0.2804, 0, 0.676], ["O", "4i", 0.3885, 0, 0.3234], ["O", "8j", 0.0829, 0.2486, 0.0002]], "relaxed_in": "r²SCAN", "starting_structure": "a guess, made by putting other elements into another crystal's structure, and relaxing or resizing it with learned potentials"}, "values": {"sites": {"Ru": {"isomer_shift_mm_per_s": {"from": -0.25, "to": -0.22}, "quadrupole_coupling_mm_per_s": {"from": 0.28, "to": 0.93}, "Vzz_1e21_V_per_m2": {"from": 3.6, "to": 11.9}, "asymmetry": {"from": 0.27, "to": 0.96}, "Vzz_axis": "towards a neighbouring O", "contact_hyperfine_field_T": null}}}, "ground_state": {"method": "r²SCAN", "program": "dft", "energy_above_hull_meV_per_atom": 0, "magnetic_order": "antiferromagnetic"}, "notes_on_the_results": {"notes": ["At Ru the calculation gives a contact hyperfine field of size 32.3 T.", "By Löwdin's projections, Ru's d orbitals hold 6.23 electrons, and dxy + dx²−y² − (dxz + dyz)/2 − dz² is +0.46, with z along the axis of Vzz. These counts move charge from anions to cations, so they compare only between sites with like neighbours, and to about 0.03 electron. A positive imbalance makes Vzz more positive, but uneven p orbitals, which aren't counted, often outweigh it.", "The remaining notes are on the crystal's structure and ground state.", "In its magnetic order, a distortion strains the crystal by up to 0.2% and shifts atoms by up to 0.04 Å, which is averaged out in the structure that is given.", "Without a U, the gap in r²SCAN of a compound with moments on an open d shell can be several times too narrow.", "The ground state leaves out spin–orbit coupling, which is strong on Ru, and can change or remove the moments, and with them the order and any gap."]}, "run_times": {"this_property": ["r²SCAN single point with electric field gradients (84 atoms, 72 k-points, spin-polarised): 13 min on 16 vCPUs (AMD EPYC).", "r²SCAN single point (84 atoms, 72 k-points, spin-polarised): 17 min on 16 vCPUs (AMD EPYC).", "Together these used 8.1 vCPU-hours."]}}